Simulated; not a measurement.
{"formula": "Ca2Pt4GaSi3", "space_group": "P-4m2", "property": "electric field gradients and quadrupole couplings", "method": {"name": "r²SCAN", "program": "dft", "known_error": "These runs use's own PAW data, which differ from the ground state's."}, "notes": ["The gradients are for atoms at rest. Vzz is the tensor's principal value of largest size. A coupling is the size of eQVzz/h, for the isotope's tabulated quadrupole moment Q (Stone, IAEA, INDC(NDS)-0833, 2021). A site's number counts its element's sites in the structure's order.", "Spin–orbit coupling is left out, which can move the gradients at and beside Pt. In our tests it moved some heavy elements' by next to nothing, and Bi's in Bi₂Se₃ by over half."], "caution": "Some of these results are doubtful; see the notes after them.", "structure": {"cell": {"a": 4.198, "c": 10.024}, "sites": [["Ca", "2g", 0, 0.5, 0.2521], ["Pt", "1a", 0, 0, 0], ["Pt", "1b", 0.5, 0.5, 0], ["Pt", "2g", 0, 0.5, 0.635], ["Ga", "1c", 0.5, 0.5, 0.5], ["Si", "1d", 0, 0, 0.5], ["Si", "2g", 0, 0.5, 0.8714]], "relaxed_in": "r²SCAN", "starting_structure": "a calculated one from the Alexandria database"}, "values": {"sites": {"Ca": {"Vzz_1e21_V_per_m2": 1.36, "asymmetry": 0.1, "isotope": "43Ca", "quadrupole_coupling_size_MHz": 1.34, "highest_NQR_line_MHz": 0.286}, "Pt1": {"Vzz_1e21_V_per_m2": 5.05, "asymmetry": 0.0, "Vzz_axis": "along c"}, "Pt2": {"Vzz_1e21_V_per_m2": 5.42, "asymmetry": 0.0, "Vzz_axis": "along c"}, "Pt3": {"Vzz_1e21_V_per_m2": 12.8, "asymmetry": 0.02, "Vzz_axis": "at right angles to c"}, "Ga": {"Vzz_1e21_V_per_m2": -3.26, "asymmetry": 0.0, "isotope": "69Ga", "quadrupole_coupling_size_MHz": 13.5, "highest_NQR_line_MHz": 6.74}, "Si1": {"Vzz_1e21_V_per_m2": -1.78, "asymmetry": 0.0}, "Si2": {"Vzz_1e21_V_per_m2": -1.71, "asymmetry": 0.18}}}, "ground_state": {"method": "r²SCAN", "program": "dft", "energy_above_hull_meV_per_atom": 5, "magnetic_order": "none"}, "notes_on_the_results": {"notes": ["By Löwdin's projections in the DFT code, Pt1's d orbitals hold 9.01 electrons, and dxy + dx²−y² − (dxz + dyz)/2 − dz² is −0.07, with z along the axis of Vzz; Pt2's d orbitals hold 9.00 electrons, and dxy + dx²−y² − (dxz + dyz)/2 − dz² is −0.07, with z along the axis of Vzz; Pt3's d orbitals hold 8.99 electrons, and dxy + dx²−y² − (dxz + dyz)/2 − dz² is −0.02, with z along the axis of Vzz. These counts move charge from anions to cations, so they compare only between sites with like neighbours, and to about 0.03 electron. A positive imbalance makes Vzz more positive, but uneven p orbitals, which aren't counted, often outweigh it.", "The gradient at Pt1, Pt2 and Pt3 is what is left of large parts that cancel.", "At Ca, Ga, Si1 and Si2, a coarser mesh of k-points may change the gradient by up to a quarter, or by 0.04 × 10²¹ V/m² where it is small.", "We haven't compared a gradient at Pt1, Pt2 and Pt3 with measurement, so the known error doesn't cover it."]}, "run_times": {"this_property": ["r²SCAN single point with electric field gradients (10 atoms, 2,250 k-points): 2.7 min on 4 vCPUs (Intel Xeon).", "r²SCAN single point with electric field gradients on a coarser k-mesh as a check (10 atoms, 1,024 k-points): 2.6 min on 4 vCPUs (Intel Xeon).", "r²SCAN single point (10 atoms, 486 k-points): 38 s on 4 vCPUs (AMD EPYC).", "Together these used 24 vCPU-minutes."]}}